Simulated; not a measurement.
{"material": "amorphous Si₂N₂O", "defect": "Mn in place of Si", "method": "These results are calculated by density functional theory, in the hybrid HSE06 unless a key names another functional. The film is modelled by 6 periodic cells, with no surface, which were chosen from 32 for a low energy, a wide gap and few dangling bonds. First the learned potential PET-MAD-S 1.6 quenched 1 from the melt at about 60 K/ps, with springs to keep hot anions from pairing; learned NEP potentials quenched 5 from the melt at about 4 K/ps and a chosen density, with springs against gas molecules, and the learned PET-MAD-S 1.6 annealed those. r²SCAN then aged each by keeping whichever of over 100 local disturbances lowered it, and r²SCAN+rVV10 relaxed it to zero stress. Plain r²SCAN then relaxed its atoms once more. Each site is a random Si atom of a cell. The film only relaxes about the defect, and isn't melted or annealed with it, so an impurity that was there during growth may be bonded otherwise. Our plane-wave PAW DFT code relaxed each charge at fixed volume and spin, first in r²SCAN (500 eV) from distorted starts and from the neighbouring charges' structures, and then in HSE06 (450 eV) from the best of those, at the k-point (¼, ¼, ¼), with Γ too for the band edges. Spin–orbit coupling and zero-point motion are left out. Charged cells have Kumagai and Oba's correction, and vertical levels that of Gake et al., both in our own code, with the film's dielectric constants from perturbation theory in r²SCAN, at Γ in one to three of its cells.", "known_error": "In our tests, mostly on vacancies, H and main-group guests in oxides and nitrides, a site's thermodynamic level in HSE06 moved by 0.05 eV in VASP at the same structures (root mean square), by 0.2 in a cell four times as large, and by 0.2 with 60% more starts, which moved a mean of six sites by 0.1. Most hardly moved, and a few by 1 eV or more. Those starts moved HSE06's vertical levels by 0.4 eV, and formation energies in both HSE06 and r²SCAN by 0.2, apart from two sites in Si₃N₄. Where we compared them, HSE06's gaps of such cells lay from about 1.5 eV under measured ones (SiO₂ and AlN) to about 1 over (Nb₂O₅), so whether a level near an edge is in a real film's gap isn't settled.", "check_against_measurements": "We found no measured level of an identified defect in an amorphous nitride. In HSE06, eleven vertical levels in amorphous oxides were 0.9 eV from measured absorption, photoemission and detrapping energies (root mean square), which misses our bar of 0.6, though an absorption also has the attraction that these leave out. The error in a change was 1.2 eV, against 2.1 for predicting none. HSE06's thermodynamic levels in two silicate glasses failed against redox potentials in melts: under 80% of pairs were in order, and changes were worse than predicting none. A melt compensates each charge and these cells don't, and the errors follow the defect's charge, by about 1 eV for each unit.", "definitions": "A level is the Fermi level at which two relaxed charges are equal in energy, whatever barrier lies between them. A vertical level keeps the atoms of its first charge, and has no attraction between electron and hole. Each method's edges are its own highest filled and lowest empty levels of the same cell with nothing added. They can be tail states, and they and the film's own traps can lie on the miscoordinated atoms that a fast quench leaves. U is the level at which a charge gains an electron less that at which it loses one. It is given only at sites where every carrier is on or beside the defect, and the spin on the Mn changes in both steps with no bond between anions made or broken, so its mean needn't be the difference of the mean levels. A carrier counts as spread if under about half of it lies in a sphere of 15 atoms' volume. So small a cell can't hold a shallow, hydrogen-like state. A state with no unpaired electron is spin-restricted. Each method has its own state of each charge, which is the lowest that it found, except that one with a spread carrier has to be 0.7 eV lower to count, and one with a carrier trapped elsewhere 0.5 eV. Charges that weren't tried can be lower, as the film itself can trap further carriers. A bond is any contact within 0.45 Å of the covalent radii's sum that no third atom bridges at over 80°. Formation energies have the Fermi level at the method's own valence edge, and exchange atoms with δ-Mn and Si. They leave out what the glass itself gained, where undoing the defect shows a gain. If the Mn held all the change, its formal valence would be the charge plus 4. An atom's spin or share is that in its Voronoi cell.", "charges_tried": ["+1", "0", "−1", "−2"], "site": "4 of 6", "place_angstrom": [4.12, 6.09, 8.93], "bonds_of_the_Si_that_was_there_in_r2scan": "N at 1.69, N at 1.71, N at 1.71, N at 1.75 Å", "the_host_cells_atoms_by_number_of_bonds_in_r2scan": {"N": {"2": 1, "3": 42, "4": 1}, "O": {"2": 21, "3": 1}, "Si": {"4": 43, "5": 1}}, "structure_before_relaxing_made_from_the_r2scan_host": {"lattice_angstrom": [[10.914, -0.054, 0.13], [-0.053, 10.966, 0.241], [0.13, 0.241, 10.804]], "positions_angstrom": {"N1": [7.07, 7.89, 7.65], "N2": [8.35, 8.56, 3.06], "N3": [9.15, 5.31, 3.82], "N4": [4.66, 2.95, 1.29], "N5": [0.16, 7.31, 9.92], "N6": [0.18, 7.77, 3.77], "N7": [9.4, 1.36, 2.13], "N8": [4.72, 7.59, 9.45], "N9": [7.15, 4.11, 5.3], "N10": [1.96, 6.48, 0.44], "N11": [10.13, 6.5, 1.86], "N12": [2.48, 6.41, 8.42], "N13": [0.32, 10.53, 9.38], "N14": [7.04, 9.57, 5.29], "N15": [10.69, 0.41, 7.08], "N16": [4.58, 2.88, 9.33], "N17": [0.65, 8.8, 1.21], "N18": [1.11, 5.06, 3.79], "N19": [4.57, 0.67, 7.57], "N20": [6.7, 1.43, 5.86], "N21": [6.26, 9.37, 9.93], "N22": [10.74, 10.15, 3.73], "N23": [9.74, 8.45, 8.15], "N24": [2.72, 9.41, 2.91], "N25": [6.81, 4.29, 10.28], "N26": [9.08, 0.67, 4.9], "N27": [0.22, 2.04, 4.36], "N28": [8.83, 8.58, 10.92], "N29": [4.14, 2.86, 6.56], "N30": [2.09, 1.67, 8.58], "N31": [4.63, 4.91, 4.65], "N32": [6.81, 4.12, 2.55], "N33": [9.22, 5.74, 6.67], "N34": [9.28, 2.9, 6.58], "N35": [4.42, 7.42, 1.33], "N36": [1.86, 0.17, 0.3], "N37": [9.03, 4.03, 0.93], "N38": [4.16, 11.0, 5.42], "N39": [3.83, 0.69, 2.48], "N40": [4.1, 5.25, 10.42], "N41": [7.07, 0.14, 3.15], "N42": [5.15, 9.08, 3.41], "N43": [2.75, 3.19, 3.56], "N44": [4.99, 5.14, 7.8], "O45": [4.12, 9.87, 0.55], "O46": [9.26, 8.27, 5.68], "O47": [2.71, 5.19, 6.16], "O48": [7.08, 1.91, 0.96], "O49": [8.5, 10.62, 9.13], "O50": [2.2, 10.32, 7.25], "O51": [0.53, 4.55, 7.42], "O52": [0.39, 3.21, 2.02], "O53": [0.66, 7.03, 6.59], "O54": [3.16, 6.91, 3.8], "O55": [2.4, 3.08, 10.89], "O56": [7.64, 10.5, 0.95], "O57": [7.62, 6.35, 1.67], "O58": [9.33, 3.99, 8.99], "O59": [6.92, 3.19, 7.84], "O60": [5.27, 2.46, 3.88], "O61": [7.24, 6.82, 5.12], "O62": [8.61, 6.26, 9.69], "O63": [4.64, 9.01, 7.33], "O64": [10.91, 2.27, 10.65], "O65": [2.31, 8.95, 9.78], "O66": [3.49, 5.1, 2.18], "Si67": [10.14, 1.57, 5.9], "Si68": [4.92, 8.69, 10.79], "Si69": [10.18, 0.81, 3.57], "Si70": [3.12, 10.66, 1.51], "Si71": [9.83, 4.28, 7.47], "Si72": [10.1, 2.67, 1.21], "Si73": [4.06, 10.4, 3.85], "Si74": [8.49, 4.71, 10.17], "Si75": [4.24, 4.56, 6.29], "Si76": [7.34, 8.14, 6.09], "Si77": [5.95, 3.99, 4.05], "Si78": [0.45, 7.12, 0.78], "Si79": [3.76, 2.05, 8.1], "Si80": [3.02, 5.13, 3.75], "Si81": [7.46, 0.29, 4.84], "Si82": [9.49, 7.61, 9.65], "Si83": [1.08, 3.31, 3.5], "Si84": [1.27, 9.93, 10.63], "Si85": [4.96, 1.43, 6.0], "Si86": [6.85, 9.4, 3.58], "Si87": [3.91, 3.59, 10.72], "Si88": [3.82, 10.33, 7.02], "Si89": [7.53, 2.85, 6.39], "Si90": [4.01, 2.37, 2.79], "Si91": [1.83, 7.37, 9.63], "Si92": [8.19, 5.49, 5.26], "Si93": [9.91, 10.19, 8.44], "Si94": [7.82, 0.76, 1.75], "Si95": [9.74, 8.76, 4.12], "Si96": [0.96, 9.08, 2.88], "Si97": [5.79, 8.5, 8.45], "Si98": [8.3, 4.97, 2.28], "Si99": [8.69, 7.56, 1.66], "Si100": [5.88, 3.93, 8.82], "Si101": [3.5, 6.02, 0.91], "Si102": [1.57, 5.78, 7.13], "Si103": [6.31, 3.32, 1.07], "Si104": [1.55, 1.88, 10.25], "Si105": [3.93, 7.98, 2.88], "Si106": [10.0, 7.32, 6.88], "Si107": [7.79, 9.88, 10.4], "Si108": [1.26, 0.34, 7.84], "Si109": [10.73, 6.05, 3.49], "Mn110": [4.12, 6.09, 8.93]}}, "gap_in_hse06_ev": 4.78, "gap_in_r2scan_ev": 3.81, "levels": [{"charges": "+1/0", "above_valence_edge_in_hse06_ev": 0.34, "below_conduction_edge_in_hse06_ev": 4.44, "above_valence_edge_in_r2scan_ev": 0.19}, {"charges": "0/−1", "above_valence_edge_in_hse06_ev": 1.81, "below_conduction_edge_in_hse06_ev": 2.97, "above_valence_edge_in_r2scan_ev": 1.67}, {"charges": "−1/−2", "above_valence_edge_in_hse06_ev": 3.59, "below_conduction_edge_in_hse06_ev": 1.19, "above_valence_edge_in_r2scan_ev": 3.21}], "vertical_levels": [{"from_charge": "+1", "to_charge": "0", "above_valence_edge_in_hse06_ev": 1.35, "below_conduction_edge_in_hse06_ev": 3.43}, {"from_charge": "0", "to_charge": "−1", "above_valence_edge_in_hse06_ev": 2.79, "below_conduction_edge_in_hse06_ev": 1.99}, {"from_charge": "−1", "to_charge": "0", "above_valence_edge_in_hse06_ev": 0.94, "below_conduction_edge_in_hse06_ev": 3.84}, {"from_charge": "−1", "to_charge": "−2", "above_valence_edge_in_hse06_ev": 4.61, "below_conduction_edge_in_hse06_ev": 0.17}, {"from_charge": "−2", "to_charge": "−1", "above_valence_edge_in_hse06_ev": 2.6, "below_conduction_edge_in_hse06_ev": 2.18}], "u_by_charge_in_hse06_ev": {"0": 1.47, "−1": 1.78}, "states_in_hse06": [{"charge": "+1", "unpaired_electrons": 2, "carriers": "on or beside the defect", "lowest_of_the_charges_tried_at_fermi_levels": "below 0.34 eV", "formation_energy_in_r2scan_ev": 3.34, "correction_included_in_hse06_ev": 0.32, "bonds_of_the_added_Mn": "N at 1.70, N at 1.75, N at 1.75, N at 1.80 Å", "atoms_with_most_spin": [{"atom": "Mn110", "spin": 1.91}], "other_minima": [{"uncorrected_energy_over_this_in_hse06_ev": 0.07, "unpaired_electrons": 4, "carriers": "some trapped elsewhere in the film"}], "unpaired_electrons_tried_in_either_method": [0, 2, 4], "starts": {"HSE06": 2, "r²SCAN": 18}, "largest_force_ev_per_angstrom": 0.014}, {"charge": "0", "unpaired_electrons": 3, "carriers": "on or beside the defect", "lowest_of_the_charges_tried_at_fermi_levels": "above 0.34 eV and below 1.81 eV", "formation_energy_in_r2scan_ev": 3.53, "bonds_of_the_added_Mn": "N at 1.77, N at 1.81, N at 1.84, N at 1.85 Å", "atoms_with_most_spin": [{"atom": "Mn110", "spin": 2.81}], "unpaired_electrons_tried_in_either_method": [1, 3, 5], "starts": {"HSE06": 1, "r²SCAN": 15}, "largest_force_ev_per_angstrom": 0.011, "relaxed_positions_of_atoms_that_moved_over_0.15_angstrom": {"N8": [4.64, 7.74, 9.55], "N44": [5.09, 5.02, 7.69]}}, {"charge": "−1", "unpaired_electrons": 4, "carriers": "on or beside the defect", "lowest_of_the_charges_tried_at_fermi_levels": "above 1.81 eV and below 3.59 eV", "formation_energy_in_r2scan_ev": 5.19, "correction_included_in_hse06_ev": 0.19, "bonds_of_the_added_Mn": "N at 1.83, N at 1.87, N at 1.92, N at 1.97 Å", "atoms_with_most_spin": [{"atom": "Mn110", "spin": 3.64}], "unpaired_electrons_tried_in_either_method": [0, 2, 4], "starts": {"HSE06": 1, "r²SCAN": 16}, "largest_force_ev_per_angstrom": 0.017, "relaxed_positions_of_atoms_that_moved_over_0.15_angstrom": {"N8": [4.6, 7.8, 9.58], "N12": [2.41, 6.57, 8.27], "N40": [4.27, 5.27, 10.46], "N44": [5.12, 4.97, 7.65], "O53": [0.61, 7.0, 6.41], "Mn110": [4.27, 6.19, 8.78]}}, {"charge": "−2", "unpaired_electrons": 5, "carriers": "on or beside the defect", "lowest_of_the_charges_tried_at_fermi_levels": "above 3.59 eV", "formation_energy_in_r2scan_ev": 8.41, "correction_included_in_hse06_ev": 0.92, "bonds_of_the_added_Mn": "N at 1.95, N at 1.96, N at 2.03, N at 2.03 Å", "atoms_with_most_spin": [{"atom": "Mn110", "spin": 4.45}], "unpaired_electrons_tried_in_either_method": [1, 3, 5], "starts": {"HSE06": 1, "r²SCAN": 17}, "largest_force_ev_per_angstrom": 0.016, "relaxed_positions_of_atoms_that_moved_over_0.15_angstrom": {"N8": [4.53, 7.9, 9.55], "N12": [2.29, 6.48, 8.31], "N44": [5.3, 4.96, 7.53], "O51": [0.53, 4.51, 7.27], "O53": [0.59, 6.96, 6.36], "O56": [7.84, 10.53, 0.93], "O59": [6.99, 2.99, 7.89], "Si97": [5.71, 8.59, 8.56], "Mn110": [4.26, 6.17, 8.67]}}]}